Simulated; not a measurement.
{"formula": "YCoIr", "space_group": "Imma", "property": "electric field gradients and quadrupole couplings", "method": {"name": "r²SCAN", "program": "dft", "known_error": "These runs use the DFT code's usual PAW data, as the ground state did."}, "notes": ["The gradients are for atoms at rest. Vzz is the tensor's principal value of largest size. A coupling is the size of eQVzz/h, for the isotope's tabulated quadrupole moment Q (Stone, IAEA, INDC(NDS)-0833, 2021).", "Spin–orbit coupling is left out, which can move the gradients at and beside Ir. In our tests it moved some heavy elements' by next to nothing, and Bi's in Bi₂Se₃ by over half.", "The gradients are those of the magnetic state, whose order, uneven filling of the orbitals or slight distortion can give a site a gradient or an asymmetry that the structure's symmetry forbids. Where it makes a site's atoms differ, the largest is given. An NQR line leaves out the hyperfine field of that order, which would split it.", "The remaining notes are on the crystal's structure and ground state.", "r²SCAN puts the magnetic metals Cr, Fe and Co too low in energy beside many of their compounds, so one that has been made can seem unstable, most of all where that element is among its competing phases.", "r²SCAN can give a metal moments that are too large, or that the real one lacks, and can choose the wrong order."], "caution": "Some of these results are doubtful; see the notes after them.", "values": {"sites": {"Y": {"Vzz_1e21_V_per_m2": -0.52, "asymmetry": 0.09}, "Co": {"Vzz_1e21_V_per_m2": -3.92, "asymmetry": 0.48, "isotope": "59Co", "quadrupole_coupling_size_MHz": 39.9, "highest_NQR_line_MHz": 8.34}, "Ir": {"Vzz_1e21_V_per_m2": -28.7, "asymmetry": 0.32, "Vzz_axis": "at 45° to its shortest bond (to Co)", "isotope": "191Ir", "quadrupole_coupling_size_MHz": 566, "highest_NQR_line_MHz": 288}}}, "structure": {"cell": {"a": 5, "b": 5.575, "c": 7.234}, "sites": [["Y", "4e", 0, 0.25, 0.6196], ["Co", "4c", 0.25, 0.25, 0.25], ["Ir", "4a", 0, 0, 0]], "relaxed_in": "r²SCAN", "starting_structure": "a calculated one from the Alexandria database"}, "ground_state": {"method": "r²SCAN", "program": "dft", "energy_above_hull_meV_per_atom": 7, "magnetic_order": "ferromagnetic"}, "notes_on_the_results": {"notes": ["By Löwdin's projections in the DFT code, Ir's d orbitals hold 8.10 electrons, and dxy + dx²−y² − (dxz + dyz)/2 − dz² is +0.13, with z along the axis of Vzz. These counts move charge from anions to cations, so they compare only between sites with like neighbours, and to about 0.03 electron. A positive imbalance makes Vzz more positive, but uneven p orbitals, which aren't counted, often outweigh it.", "The gradient at Ir is less sure than the known error says.", "At Y and Co, a coarser mesh of k-points may change the gradient by up to a quarter, or by 0.04 × 10²¹ V/m² where it is small."]}, "run_times": {"this_property": ["r²SCAN single point with electric field gradients (6 atoms, 16×16×16 k-mesh, spin-polarised): 2.0 min on 16 vCPUs (Intel Xeon).", "r²SCAN single point with electric field gradients on a coarser k-mesh as a check (6 atoms, 1,728 k-points, spin-polarised): 5.7 min on 4 vCPUs (Intel Xeon).", "r²SCAN single point (6 atoms, 1,024 k-points, spin-polarised): 34 s on 16 vCPUs (AMD EPYC).", "Together these used 64 vCPU-minutes."]}}